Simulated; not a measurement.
{"formula": "Ca2CoWO6", "space_group": "R3", "property": "spontaneous polarisation and its reversal", "method": {"name": "r²SCAN+U (U = 2.3 eV on Co and 3 eV on W), by the Berry phase along a path from a relaxed non-polar structure, at 0 K", "program": "The DFT code, with our own scripts for that structure, the path, the branch and the barrier", "known_error": "In our tests on 22 ferroelectric phases, the polarisation at 0 K was typically 28% from the one measured at finite temperature and usually too high, by half or more in all five with barriers under 5 meV per atom. At worst it was 6.6 times the measured one in SrBi₂Ta₂O₉ and 3.5 times in Sn₂P₂S₆, or 1.9 and 2.3 times other published values, which we took up only after seeing those misses. No measurement tests the barrier or the field."}, "notes": ["The polarisation is the change from the reference, a non-polar structure halfway to the reversed crystal, on the one branch that the Berry phase follows over 6 points of a path from there to the crystal, which are interpolated and not relaxed. It is the charge that this route carries, and one that moves other atoms, or turns whole molecules, can give another size or the opposite sign.", "The shifts of the crystal's sites run from the reference to the crystal, and are measured from the mean of the O atoms.", "The reference is the top of the path. Another route could be easier.", "References were sought only in the cell of the crystal's magnetic order. An antipolar order that needs a larger cell wasn't tried, and could lie far lower, even below the crystal.", "The values leave out spin–orbit coupling.", "The remaining notes are on the crystal's structure and ground state.", "In our tests on oxides, the gap in r²SCAN with a U missed measured ones by 0.5 eV on average, and was about as often too wide as too narrow.", "r²SCAN+U can choose the wrong magnetic order, or give one to a crystal that really has none."], "caution": "Some of these results are doubtful; see the notes after them.", "structure": {"cell": {"a": 5.512, "c": 13.493}, "sites": [["Ca", "3a", 0, 0, 0], ["Ca", "3a", 0, 0, 0.5027], ["Co", "3a", 0, 0, 0.2388], ["W", "3a", 0, 0, 0.7358], ["O", "9b", 0.0114, 0.4241, 0.4776], ["O", "9b", 0.0937, 0.7354, 0.3152]], "relaxed_in": "r²SCAN+U (U = 2.3 eV on Co and 3 eV on W)", "starting_structure": "a calculated one from the Materials Project"}, "values": {"spontaneous_polarisation_μC_per_cm2": 28.4, "switching_barrier_upper_bound_meV_per_atom": 1.0, "polar_well_depth_upper_bound_meV_per_atom": null, "ideal_switching_field_upper_bound_MV_per_cm": null, "its_components_along_the_axes_μC_per_cm2": {"c": 28.4}, "quanta_between_branches_μC_per_cm2": {"c": 183}, "shifts_along_the_polarisation_Å": {"Ca1": 0.35, "Ca2": 0.24, "Co": 0.12, "W": 0.08, "O1": -0.02, "O2": 0.02}, "reference_band_gap_eV": 2.52, "reference_energy_above_the_crystal_meV_per_atom": null, "reference_structure": {"space_group": "R-3", "cell": {"a": 5.528, "c": 13.331}, "sites": [["Ca", "6c", 0, 0, 0.2555], ["Co", "3a", 0, 0, 0], ["W", "3b", 0, 0, 0.5], ["O", "18f", 0.0197, 0.4271, 0.2491]]}}, "ground_state": {"method": "r²SCAN+U", "program": "dft", "energy_above_hull_meV_per_atom": 27, "magnetic_order": "antiferromagnetic"}, "notes_on_the_results": {"notes": ["So low a barrier is near the least that the calculation resolves, and heat or zero-point motion may leave the real crystal non-polar.", "Relaxed with its symmetry held, the reference came out 1.0 meV per atom above the crystal. It is given with its own axes, origin and order of sites.", "The ideal field, which is too unsure to be given as a value, came out as 0.8 MV/cm, from the path's steepest slope of the energy against the polarisation, with the whole crystal turning over at once. Real crystals switch at far lower fields, by moving the walls between domains, if they don't break down first.", "The path has a gap at every point that was calculated.", "With a U this crystal's electrons have several states, which weren't searched again in the reference. That could therefore lie lower, so its energy, the well's depth and the field aren't given as values. Where a reference slides back into the crystal, it is relaxed again from a symmetric filling of the orbitals, which can leave it tens of meV per atom too high.", "The remaining notes are on the crystal's structure and ground state.", "The crystal lies 27 meV per atom above another structure of this formula, a measured one (COD 7222332) in space group P2_1/c."]}, "run_times": {"this_property": ["r²SCAN+U relaxation (20 atoms, 32 k-points, spin-polarised, 5 steps): 10 s on 16 vCPUs (AMD EPYC).", "r²SCAN+U single point (20 atoms, 196 k-points, spin-polarised): 12 s on 16 vCPUs (Intel Xeon).", "r²SCAN+U single point with band energies, 2 runs (20 atoms, 196 k-points, spin-polarised): 21 s (bands at 47 k-points) and 29 s (bands at 10 k-points) on 16 vCPUs (Intel Xeon).", "r²SCAN+U single point with Berry-phase polarisation, 6 runs (20 atoms, 5×5×5 k-mesh, spin-polarised): 18 to 33 s each on 16 vCPUs (Intel Xeon), summing to 2.3 min.", "Together these used 56 vCPU-minutes."]}}